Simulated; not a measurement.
{"formula": "Rb2NaAl6F21", "space_group": "C2", "property": "point defect", "of": {"defect": "Rb on Na's site"}, "method": {"name": "r²SCAN supercell at one k-point, searched from several starting structures in PBEsol, corrected for its size, and set against HSE06's band edges", "program": "VASP 6.6.1, with our DFT code for the band edges and the permittivity, and pydefect 0.10.1 for the correction"}, "notes": ["An electron that might trap itself beside it wasn't sought. Only the nearest neighbours are listed, so longer bonds may be left out.", "The remaining notes are on the crystal's structure and ground state.", "The gap of a halide in r²SCAN is typically 25 to 35% too narrow, by our tests."], "caution": "Some of these results are doubtful; see the notes after them.", "values": {"stable_charges": null, "transition_levels": null, "formation_energy_with_fermi_level_at_valence_band_top_eV": null, "formation_energy_with_fermi_level_in_mid_gap_eV": null}, "structure": {"cell": {"a": 12.044, "b": 6.975, "c": 10.149, "beta": 113.2}, "sites": [["Rb", "4c", 0.1368, 0, 0.9067], ["Na", "2a", 0, 0.4787, 0], ["Al", "4c", 0.0635, 0.4651, 0.6909], ["Al", "4c", 0.1867, 0.2154, 0.31], ["Al", "4c", 0.1867, 0.716, 0.307], ["F", "2b", 0, 0.5127, 0.5], ["F", "4c", 0.0347, 0.6489, 0.2861], ["F", "4c", 0.0526, 0.2839, 0.3397], ["F", "4c", 0.1075, 0.2239, 0.1252], ["F", "4c", 0.1231, 0.4222, 0.8757], ["F", "4c", 0.1402, 0.717, 0.12], ["F", "4c", 0.1454, 0.9647, 0.3118], ["F", "4c", 0.1603, 0.2833, 0.6641], ["F", "4c", 0.1754, 0.6495, 0.712], ["F", "4c", 0.2308, 0.4656, 0.3133], ["F", "4c", 0.2305, 0.7045, 0.4989]], "relaxed_in": "r²SCAN", "starting_structure": "a measured one from the Crystallography Open Database"}, "ground_state": {"method": "r²SCAN", "program": "our DFT code", "energy_above_hull_meV_per_atom": 1, "magnetic_order": "none"}, "notes_on_the_results": {"notes": ["By its imaginary polar vibration the perfect crystal would distort at 0 K, and these numbers are for the undistorted form.", "Charges from +2 to −2 were calculated, in a supercell of 90 atoms whose images lie 10.1 Å apart. There, at one mean-value k-point, away from Γ, VASP relaxed 15 defect structures with PBEsol, and then, with r²SCAN, the best at each charge that the defect held. A relaxation stops, often at its first step in the second functional, once it is predicted to gain under 4 meV more in the first or 8 meV in the second, and that gain is counted. One that runs out of steps may have up to 50 meV left. The size correction (after Kumagai and Oba) uses a static permittivity taken as 4.8 to 11.6 by axis. In our DFT code's perturbation theory with r²SCAN a polar vibration is imaginary, at 26i cm⁻¹, so the crystal has no static permittivity of its own, and that vibration is taken as real and very soft.", "The band edges are HSE06's, by our DFT code, 9.6 eV apart. Aligned by the mean electrostatic potential, HSE06's valence-band top lies 1.14 eV below r²SCAN's, and its conduction-band bottom 0.19 eV above r²SCAN's, whose gap is 8.24 eV with the supercell's settings. Unless it is said below, a deep level stays put while those edges move, so its depth changes by that edge's shift.", "The defect's levels aren't settled, since at a charge of +2 a run didn't finish or didn't settle.", "The study goes on without counting those runs of the defect, so none of the numbers below is settled. That leaves no calculated state at a charge of +2, though one there may be stable. It may lie far lower, so any formation energy below may be far too high, and any charge beyond those that were calculated is a guess. As the Fermi level rises through the gap, the defect's charge goes from +1 to 0. (+1/0) lies 2.16 eV above the valence-band top and 7.41 eV below the conduction-band bottom: its hole traps itself on a pair of F that were 2.44 Å apart. That comes from the closed shell's own orbital, counted from the band edge, which avoids the self-interaction that spreads such a carrier. This level moves with that edge, so HSE06's shift is no part of its depth. This study doesn't try the perfect crystal, which may trap a hole as deeply by itself.", "At a charge of 0, it has 10 F at 2.60 to 3.14 Å, where Na had 10 F at 2.27 to 3.30 Å. At a charge of +1 the defect has the trapped hole. It is shared by two F, which close from 2.44 to 1.97 Å and hold 68% and 28% of its orbital.", "Formation energy, not settled: 0.96 eV with the Fermi level in mid-gap (−1.20 eV at the valence-band top and 0.96 eV at the conduction-band bottom), under the conditions of growth that favour the defect most, with chemical potentials, counted from the elements at 0 K, of −1.28 eV for Rb and −1.30 eV for Na, in equilibrium with solid Rb₂NaAl₃F₁₂ from the Materials Project and solid RbAlF₄ from the Materials Project. Under the conditions that favour it least, it costs 0.39 eV more. Where the energy is below zero, the defect would form until it had moved the Fermi level. These energies put the crystal 1 meV per atom above its competing phases of other formulas, which is within the functional's error, so it is taken as level with them, which narrows the chemical potentials' range or fixes them.", "At a charge of +1 the defect can capture an electron from the conduction-band bottom, which frees 7.41 eV. Its luminescence isn't settled, since its levels aren't, so these numbers are only for information. The atoms then move, by 4.7 amu^½ Å in mass-weighted distance, and give 2.65 eV to phonons, so the emission peaks at 4.76 eV. Of that relaxation, 0.68 eV is the correction for the cell's size, mostly for the ions' polarisation beyond it. The motion and its forces are only those within the cell. By the forces that set off that motion, the phonons' mean energy is 64 meV, and so the Huang–Rhys factor is 42. That makes the band 0.97 eV wide at half its height in the cold, and 1.05 eV at 300 K. The two states' parabolas cross 2.1 eV up, which is the classical barrier to capture without light. Any error in HSE06's gap passes into these energies.", "At a charge of +2 at least one starting structure didn't settle, or rearranged the whole cell, and is left out."], "on_the_method": {"known_error": "This sort of defect wasn't checked systematically, but donors' levels deeper than 0.1 eV were 0.4 eV from measured ones on average, and anion vacancies' 0.6 eV; formation energies were 0.5 eV off for Schottky and Frenkel pairs, nearly all in halides, and a like calculation of neutral oxygen vacancies was 0.8 eV off."}}, "run_times": {"this_property": ["Our DFT code, r²SCAN single point (30 atoms, 24 k-points): 17 s on 4 vCPUs (Intel Xeon).", "Our DFT code, HSE06 single point with band energies (30 atoms, 15 k-points, bands at 1 k-point): 96 s on 16 vCPUs (AMD EPYC).", "Our DFT code, r²SCAN single point with band energies (30 atoms, 63 k-points, bands at 4 k-points): 12 s on 16 vCPUs (AMD EPYC).", "Our DFT code, r²SCAN DFPT Γ-point phonons, permittivity and Born charges with their ground state (30 atoms, 24 k-points, further k-points of its own for the field's response): 72 s on 16 vCPUs (AMD EPYC).", "pydefect, finite-size charge corrections, 19 runs: 2 to 7 s each on 4 vCPUs, summing to 53 s.", "Its runs, timed or not, include those on the perfect crystal, and any on an element, but not those behind its hull of competing phases."]}}